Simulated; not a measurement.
{"formula": "Ca2Ag4Al5", "space_group": "Fmmm", "property": "orbital make-up of the electronic states", "method": {"name": "r²SCAN, with Löwdin's projections of the states", "program": "our DFT code", "known_error": "In our tests on 61 crystals, our DFT code and VASP agreed within 0.05 eV on a centre and 1 point on a share nine times in ten, but another choice of orbitals often changes a share by 10 to 60% of itself, and typically moves a centre by 0.1 eV, or by 0.3 for an early metal's d and 0.7 for a metal's p."}, "notes": ["Our DFT code projects the states on free atoms' orbitals, made orthogonal by Löwdin's method, and our own script averages over energy, so counts and shares are approximate.", "A shell's centre is the mean energy of the middle 80% of its filled states, over all its element's atoms, and its marks are the means around their 10% and 90% points. Its count includes its share of the bonds, so a formally empty shell has one too.", "Energies are from the Fermi level, and states are counted down to −12 eV, or −17 for Al 3p. A shell may have gaps between its marks, so its centre is a mean and needn't be a level. Weight in a distant band can pull a mark far out, and the centre too.", "Densities of states are of both spins, and are converged to about 5%, except beside narrow peaks and in dips. Those at the Fermi level are averaged over about 0.1 eV, so beside a steep edge they take in its tail.", "The rest of the states lies in shells that aren't named, such as most elements' outer s, or in no orbital, as between the atoms. Most metals' empty p shells aren't projected on, so their neighbours' counts and shares take in part of that weight.", "The empty d shell of Ca is projected on for the shares, and not for the counts.", "The d shell of Ca is wide enough to take in part of the neighbours' states, so its weight at the Fermi level can be too high."], "values": {"filled_shells": {"Ag 4d": {"electrons_per_atom": 9.8, "centre_eV": -5.73, "lower_mark_eV": -6.5, "upper_mark_eV": -4.7}, "Al 3p": {"electrons_per_atom": 2.7, "centre_eV": -3.06, "lower_mark_eV": -7.0, "upper_mark_eV": -0.6}}, "states_at_the_fermi_level_per_eV_per_atom": 0.26, "mean_states_per_eV_per_atom_in_ranges_from_the_fermi_level": {"−1.5 to 0 eV": 0.37, "−0.3 to 0 eV": 0.27, "0 to 0.3 eV": 0.28, "0 to 1.5 eV": 0.31}, "shares_at_the_fermi_level_percent": {"Al 3p": 56, "Ca 3d": 19, "Ag 4d": 6, "the rest": 19}, "states_at_the_fermi_level_per_eV_per_atom_of_its_element": {"Ca 3d": 0.27, "Ag 4d": 0.043, "Al 3p": 0.32}}, "structure": {"cell": {"a": 5.46, "b": 9.471, "c": 17.239}, "sites": [["Ca", "8i", 0, 0, 0.379], ["Ag", "16m", 0, 0.1634, 0.1297], ["Al", "4a", 0, 0, 0], ["Al", "8e", 0.25, 0.25, 0], ["Al", "8f", 0.25, 0.25, 0.25]], "relaxed_in": "r²SCAN", "starting_structure": "a calculated one from the Alexandria database"}, "ground_state": {"method": "r²SCAN", "program": "our DFT code", "energy_above_hull_meV_per_atom": 55, "magnetic_order": "none"}, "notes_on_the_results": {"notes": ["Within 1.5 eV of the Fermi level the density of states, per eV and atom and averaged over about 0.1 eV, is highest (0.46) at −1.10 eV. Within 1.5 eV of the Fermi level it is lowest (0.26) at −0.05 eV."]}, "run_times": {"this_property": ["Our DFT code, r²SCAN single point with density of states, 2 runs (11 atoms, 8×8×8 k-mesh, 15×15×15 k-mesh for the density of states): 41 to 46 s each on 16 vCPUs (AMD EPYC).", "Of these, the runs added for the analysis of the shells (methods run: r²SCAN) used 12 vCPU-minutes.", "Of these, the runs added for the analysis of the Fermi level (methods run: r²SCAN) used 11 vCPU-minutes.", "A calculation may also rest on runs that weren't added for it."]}}